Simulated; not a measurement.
{"formula": "Li2MgI2Br2", "space_group": "Cmmm", "property": "refractive index and optical absorption", "method": {"name": "r²SCAN+rVV10 by independent particles, moved to HSE06's gap, without excitons, local fields, phonons or spin–orbit coupling", "program": "dft", "known_error": "In our tests on 54 crystals with direct gaps over 1.2 eV, it missed the refractive index measured below the gap by 3% on average, while Abbe numbers were about a quarter too high, and absorption near the edge was often only half the measured."}, "notes": ["If p, d or f levels of I form a band edge, spin–orbit coupling mixes them, which can brighten a weak or forbidden transition, though not one that parity forbids, and can shrink the spread between polarisations.", "The onsets rest on HSE06's gap, which is too narrow in such halides, and leave out excitons, which lower a real edge and so take back part of that error. In our tests on five, that gap lay from 1.5 eV under the measured edge of absorption to 0.3 above it.", "Coordinates of k are in the reciprocal axes of the conventional cell.", "The remaining notes are on the crystal's structure and ground state.", "The gap of a halide in r²SCAN+rVV10 is typically 25 to 35% too narrow, by our tests.", "With spin–orbit coupling a gap in r²SCAN+rVV10 is usually too narrow, so it needn't be nearer the real one than the gap without."], "caution": "Some of these results are doubtful; see the notes after them.", "structure": {"cell": {"a": 7.982, "b": 11.608, "c": 4.016}, "sites": [["Li", "4e", 0.25, 0.25, 0], ["Mg", "2c", 0.5, 0, 0.5], ["I", "4g", 0.242, 0, 0], ["Br", "4j", 0, 0.2675, 0.5]], "relaxed_in": "r²SCAN+rVV10", "starting_structure": "a calculated one, made by putting other elements into a structure from the Materials Project or the Crystallography Open Database and relaxing it with the learned potential PET-OMat"}, "values": {"refractive_index_at_long_wavelengths": 1.94, "electronic_permittivity": 3.75, "refractive_index_at_589_nm": 1.98, "refractive_index_at_589_nm_by_polarisation": {"along a": 1.99, "along b": 1.97, "along c": 1.99}, "birefringence_at_long_wavelengths": 0.019, "birefringence_at_589_nm": 0.023, "abbe_number": 30, "onset_of_direct_absorption_at_1_per_μm_eV": 5.3, "onset_above_band_gap_eV": 0.7, "onset_of_direct_absorption_at_10_per_μm_eV": 5.95, "direct_absorption_at_589_nm_per_μm": 0, "efficiency_of_an_ideal_solar_cell_0.5_μm_thick_by_direct_absorption_percent": 0.0}, "ground_state": {"method": "r²SCAN+rVV10", "program": "dft", "energy_above_hull_meV_per_atom": 19, "magnetic_order": "none"}, "notes_on_the_results": {"notes": ["Every transition is moved up by 0.43 eV, which makes the least direct gap 4.60 eV, as in HSE06. That is also its band gap.", "The transition across r²SCAN+rVV10's least direct gap, at the zone-boundary point k = (0, 1, 0.5), is forbidden or nearly so: its Kane energy 2|p|²/m is under 0.01 eV. The first transition at that point whose mean Kane energy is 1 eV or more lies 1.53 eV higher.", "Direct absorption that is under 1 per μm, but can still matter in a thick piece, begins at the least direct gap of 4.60 eV.", "Some polarisation reaches 1 per μm at 5.27 eV, and at 5.63 eV all of them do, a spread of 0.37 eV. By axis, it is first reached at 5.27 eV along a, 5.63 eV along b and 5.31 eV along c.", "Up to 12 eV, the mean ε₂, smoothed by 0.1 eV, has a peak of 8.8 at 7.9 eV.", "Spin–orbit coupling, which is left out, narrows the least direct gap by 0.16 eV, and may move the onsets by as much."]}, "run_times": {"this_property": ["HSE06 single point with band energies, 2 runs (7 atoms, 45 k-points): 4 s (bands at 1 k-point) and 8 s (bands at 5 k-points) on 16 vCPUs.", "r²SCAN+rVV10 single point with independent-particle optics (7 atoms, 96 k-points, 24-point k-mesh for the optics, 66 bands, k·p interpolation between the k-points): 39 s on 4 vCPUs (Intel Xeon).", "r²SCAN+rVV10 single point with independent-particle optics (7 atoms, 96 k-points, 1 k-point for the optics, 18 empty bands): 17 s on 4 vCPUs (Intel Xeon).", "Together these used 6.9 vCPU-minutes."]}}